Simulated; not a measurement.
{"formula": "FeAs4", "space_group": "C2/m", "property": "elastic stiffness", "method": {"name": "r²SCAN, from the stresses under strains of about 1% with the atoms relaxed, at 0 K", "program": "dft", "known_error": "In our tests of r²SCAN on semiconductors and insulators without moments, the bulk modulus was typically 6% from the measured one (167 crystals), and the shear modulus 4%, mostly too high (57)."}, "notes": ["The constants are the independent ones, in Voigt's notation, with x along a and y in the plane of a and b.", "The first three moduli are a polycrystal's, as Hill's means of Reuss's and Voigt's bounds, and they give the sound speeds and the Debye temperature. The hydrostatic bulk modulus is a single crystal's, in the limit of zero pressure. The minimum conductivity is Cahill's estimate of what vibrations alone would carry in the same solid fully disordered, at high temperature, and isn't the crystal's.", "An elastically stable crystal can still have unstable vibrations.", "The remaining notes are on the crystal's structure and ground state.", "r²SCAN puts the magnetic metals Cr, Fe and Co too low in energy beside many of their compounds, so one that has been made can seem unstable, most of all where that element is among its competing phases."], "caution": "The crystal's structure or ground state is in some doubt; see the notes after the results.", "structure": {"cell": {"a": 10.292, "b": 3.753, "c": 4.955, "beta": 108.92}, "sites": [["Fe", "2a", 0, 0, 0], ["As", "4i", 0.2209, 0, 0.323], ["As", "4i", 0.4419, 0, 0.2364]], "relaxed_in": "r²SCAN", "starting_structure": "a calculated one, made by putting other elements into a structure from the Materials Project or the Crystallography Open Database and relaxing it with the learned potential PET-OMat"}, "values": {"bulk_modulus_GPa": 110, "shear_modulus_GPa": 83.6, "young_modulus_GPa": 200, "poisson_ratio": 0.2, "elastically_stable": true, "elastic_constants_GPa": {"C11": 258, "C12": 43.9, "C13": 58.2, "C22": 198, "C23": 62.2, "C33": 207, "C44": 81.4, "C55": 111, "C66": 71.6, "C15": 13.0, "C25": -20.6, "C35": 16.6, "C46": -7.1}, "density_g_per_cm3": 6.52, "hydrostatic_bulk_modulus_GPa": 109, "bulk_modulus_bounds_GPa": [109, 110], "shear_modulus_bounds_GPa": [81.3, 85.9], "universal_anisotropy_index": 0.3, "bulk_over_shear_modulus": 1.31, "young_moduli_along_x_y_z_GPa": [236, 170, 176], "linear_compressibilities_along_x_y_z_per_TPa": [2.6, 3.51, 3.06], "longitudinal_sound_speed_km_per_s": 5.82, "transverse_sound_speed_km_per_s": 3.58, "mean_sound_speed_km_per_s": 3.95, "debye_temperature_K": 448, "minimum_lattice_thermal_conductivity_W_per_m_K": 1.0}, "ground_state": {"method": "r²SCAN", "program": "dft", "energy_above_hull_meV_per_atom": 12, "magnetic_order": "none"}, "notes_on_the_results": {"notes": ["The remaining notes are on the crystal's structure and ground state.", "In r²SCAN, a gap as narrow as this crystal's is often half the real one, or less."]}, "run_times": {"this_property": ["r²SCAN relaxation in a fixed cell for the elastic constants, 8 runs (5 atoms, 4,536 k-points): from 84 s (3 steps) to 3.6 min (4 steps) on 16 vCPUs (AMD EPYC), summing to 19 min."]}}